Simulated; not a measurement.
{"formula": "Rb3Pa3UN8", "space_group": "R-3m", "property": "spin–orbit splittings at the band edges", "method": {"name": "r²SCAN with spin–orbit coupling", "program": "dft", "known_error": "In our tests on 11 semiconductors with no atom heavier than tellurium, r²SCAN's split-off energies were typically 5% under the measured ones (in Carrier and Wei, arXiv:cond-mat/0403409), while its gaps are usually too narrow, and its spin splittings have had only one test against measurement (Sakano et al., arXiv:1205.3005)."}, "notes": ["The bands, and so the gap, were made self-consistent with spin–orbit coupling, with no atom moved.", "The crystal has an inversion, which with time reversal keeps every level twofold, so no band's spins are split.", "Coordinates of k are in the reciprocal axes of the conventional cell.", "The remaining notes are on the crystal's structure and ground state.", "Few compounds of Pa have been made, so a missing competing phase is likelier than usual.", "In our tests against measurement, r²SCAN bound U₂N₃ too strongly, by 0.12 to 0.15 eV per atom, though it had UN's formation energy right.", "The gap in r²SCAN is typically 20 to 30% too narrow, by our tests.", "With spin–orbit coupling a gap in r²SCAN is usually too narrow, so it needn't be nearer the real one than the gap without."], "values": {"r²SCAN_gap_without_the_coupling_eV": 1.81, "r²SCAN_gap_with_the_coupling_eV": 1.32, "valence_top_at": "Γ", "conduction_bottom_at": "zone-boundary point k = (0, 0, 1.5)", "valence_spin_splitting_meV": 0, "valence_spin_splitting_coefficient_α_eV_Å": 0, "conduction_spin_splitting_meV": 0, "conduction_spin_splitting_coefficient_α_eV_Å": 0}, "structure": {"cell": {"a": 7.136, "c": 20.283}, "sites": [["Rb", "9d", 0.5, 0, 0.5], ["Pa", "9e", 0.5, 0, 0], ["U", "3a", 0, 0, 0], ["N", "6c", 0, 0, 0.2836], ["N", "18h", 0.16, 0.84, 0.048]], "relaxed_in": "r²SCAN", "starting_structure": "a calculated one from the Alexandria database"}, "ground_state": {"method": "r²SCAN", "program": "dft", "energy_above_hull_meV_per_atom": 27, "magnetic_order": "none"}, "notes_on_the_results": {"notes": ["Without the coupling, neither edge is a threefold level that lies clear of the other bands, so no split-off energy is given."]}, "run_times": {"this_property": ["r²SCAN+SOC single point with band energies (15 atoms, 50 k-points, with a search for the band edges over many further k-points): 13 s on 16 vCPUs (Intel Xeon)."]}}